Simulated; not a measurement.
{"formula": "CuGa12Al6", "space_group": "R-3", "property": "orbital make-up of the electronic states", "method": {"name": "r²SCAN, with Löwdin's projections of the states", "program": "our DFT code", "known_error": "In our tests on 61 crystals, our DFT code and VASP agreed within 0.05 eV on a centre and 1 point on a share nine times in ten, but another choice of orbitals often changes a share by 10 to 60% of itself, and typically moves a centre by 0.1 eV, or by 0.3 for an early metal's d and 0.7 for a metal's p."}, "notes": ["Our DFT code projects the states on free atoms' orbitals, made orthogonal by Löwdin's method, and our own script averages over energy, so counts and shares are approximate.", "A shell's centre is the mean energy of the middle 80% of its filled states, over all its element's atoms, and its marks are the means around their 10% and 90% points. Its count includes its share of the bonds, so a formally empty shell has one too.", "Energies are from the Fermi level, and states are counted down to −12 eV, or −17 for Ga 4s, Ga 4p and Al 3p. A shell may have gaps between its marks, so its centre is a mean and needn't be a level. Weight in a distant band can pull a mark far out, and the centre too.", "Densities of states are of both spins, and are converged to about 5%, except beside narrow peaks and in dips. Those at the Fermi level are averaged over about 0.1 eV, so beside a steep edge they take in its tail.", "The rest of the states lies in shells that aren't named, such as most elements' outer s, or in no orbital, as between the atoms. Most metals' empty p shells aren't projected on, so their neighbours' counts and shares take in part of that weight."], "caution": "The crystal's structure or ground state is in some doubt; see the notes after the results.", "structure": {"cell": {"a": 9.828, "c": 12.327}, "sites": [["Cu", "3a", 0, 0, 0], ["Ga", "18f", 0.1319, 0.1751, 0.833], ["Ga", "18f", 0.0874, 0.836, 0.4298], ["Al", "18f", -0.0074, 0.4541, 0.6846]], "relaxed_in": "r²SCAN", "starting_structure": "a calculated one from the Alexandria database"}, "values": {"filled_shells": {"Cu 3d": {"electrons_per_atom": 9.7, "centre_eV": -3.7, "lower_mark_eV": -4.8, "upper_mark_eV": -2.4}, "Ga 4s": {"electrons_per_atom": 1.1, "centre_eV": -5.87, "lower_mark_eV": -10.1, "upper_mark_eV": -1.2}, "Ga 4p": {"electrons_per_atom": 2.0, "centre_eV": -3.86, "lower_mark_eV": -8.8, "upper_mark_eV": -0.6}, "Al 3p": {"electrons_per_atom": 2.0, "centre_eV": -4.34, "lower_mark_eV": -9.2, "upper_mark_eV": -0.9}}, "states_at_the_fermi_level_per_eV_per_atom": 0.39, "mean_states_per_eV_per_atom_in_ranges_from_the_fermi_level": {"−1.5 to 0 eV": 0.38, "−0.3 to 0 eV": 0.4, "0 to 0.3 eV": 0.33, "0 to 1.5 eV": 0.35}, "shares_at_the_fermi_level_percent": {"Ga 4p": 54, "Al 3p": 16, "Ga 4s": 16, "Cu 3d": 2, "the rest": 12}, "states_at_the_fermi_level_per_eV_per_atom_of_its_element": {"Cu 3d": 0.14, "Ga 4s": 0.098, "Ga 4p": 0.33, "Al 3p": 0.2}}, "ground_state": {"method": "r²SCAN", "program": "our DFT code", "energy_above_hull_meV_per_atom": 145, "magnetic_order": "none"}, "notes_on_the_results": {"notes": ["Within 1.5 eV of the Fermi level the density of states, per eV and atom and averaged over about 0.1 eV, is highest (0.43) at −0.40 eV. Within 1.5 eV of the Fermi level it is lowest (0.31) at −1.40 eV.", "The remaining notes are on the crystal's structure and ground state.", "The crystal's relaxation moved far from the starting structure."]}, "run_times": {"this_property": ["Our DFT code, r²SCAN single point with density of states (19 atoms, 5×5×5 k-mesh, 10×10×10 k-mesh for the density of states): 69 s on 16 vCPUs (Intel Xeon)."]}}